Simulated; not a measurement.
{"formula": "Mn6FeCo5", "space_group": "Immm", "property": "magnetocrystalline anisotropy and orbital moments", "method": {"name": "r²SCAN with spin–orbit coupling, in the projected form, by second variation, summed by tetrahedra, without the spins' canting", "program": "dft", "known_error": "On 20 ferromagnetic metals in our tests, given their measured structures and orders, it had the measured easy direction for 16 and the anisotropy constant within a factor of two for 10, but another order can reverse its sign. r²SCAN has no unique form for spins that can tilt. On 60 random magnets with small cells, in the DFT code but with smearing, older PAW data and coarser k-meshes, the spin–orbit part in its multicollinear form, which we trust less, differed from the projected form's by a median of 21%, and had the other sign for 6."}, "notes": ["These values belong to the calculated collinear order, which may well not be the real one, and another order would have others.", "The anisotropy is for 0 K, and includes the dipolar energy. We haven't tested the orbital moments against measurements.", "The remaining notes are on the crystal's structure and ground state.", "r²SCAN puts the magnetic metals Cr, Fe and Co too low in energy beside many of their compounds, so one that has been made can seem unstable, most of all where that element is among its competing phases.", "r²SCAN can give a metal moments that are too large, or that the real one lacks, and can choose the wrong order.", "r²SCAN's large moments on Mn made several metals' volumes over 5% too large in our tests."], "caution": "Some of these results are doubtful; see the notes after them.", "structure": {"cell": {"a": 4.058, "b": 5.761, "c": 12.16}, "sites": [["Mn", "4g", 0, 0.2597, 0], ["Mn", "8l", 0, 0.2452, 0.33], ["Fe", "2b", 0, 0.5, 0.5], ["Co", "2c", 0.5, 0.5, 0], ["Co", "4i", 0, 0, 0.1642], ["Co", "4j", 0.5, 0, 0.3329]], "relaxed_in": "r²SCAN", "starting_structure": "a calculated one from the Alexandria database"}, "values": {"anisotropy_constant_MJ_per_m3": 0.028, "anisotropy_energy_meV_per_magnetic_atom": 0.0021, "easy_axis": "a", "hard_axis": "c", "direction_is_clear_of_the_k_point_error": false, "spin_magnetisation_T": 1.89, "orbital_moments_μB": {"spins along a": {"Mn1": 0.011, "Mn2": 0.011, "Fe": 0.059, "Co1": 0.045, "Co2": 0.04, "Co3": 0.041}, "spins along b": {"Mn1": 0.011, "Mn2": 0.011, "Fe": 0.062, "Co1": 0.041, "Co2": 0.042, "Co3": 0.04}}}, "ground_state": {"method": "r²SCAN", "program": "dft", "energy_above_hull_meV_per_atom": 132, "magnetic_order": "ferrimagnetic"}, "notes_on_the_results": {"notes": ["In the calculated order, spins are parallel out to 2.51 Å, and opposed in all of the Fe–Mn1 pairs at 2.52 Å and in all of the Fe–Mn2 pairs at 2.54 Å. An element's sites are numbered as they come in the structure. The real crystal's pattern can be another.", "Spin–orbit coupling is added to the collinear state by second variation. In r²SCAN the spin moments within atomic spheres are Mn1 3.19, Mn2 3.16, Fe −2.63, Co1 1.49, Co2 1.44, Co3 1.43 μB. The magnetic atoms are taken to be those of Mn1, Mn2, Fe, Co1, Co2 and Co3.", "The easiest direction comes out as a. Spins along b cost 0.0021 meV per magnetic atom more, and along c, the hardest, 0.0023. The barrier between the first two is K = 0.0278 MJ/m³, to within about 0.0191 from the k-points and how they are summed. K is too near its error, so which direction is easier isn't settled.", "In meV per magnetic atom, the energy along b less that along a is made of −0.0021 from spin–orbit coupling in second variation with smearing, +0.0010 from removing the smearing and +0.0031 from the dipolar fields between the atoms (without a sample's shape). Half the change in each element's spin–orbit energy is Mn +0.0047, Fe −0.0073, Co +0.0003. That splits what two elements cause together equally between them, and would add up to the first part if second order were exact.", "Orbital moments are means over a site's atoms, projected on orthogonalised (Löwdin) atomic orbitals, in second variation, and positive where parallel to the atom's spin.", "The anisotropy field 2|K|/M would be 0.0369 T and the hardness 0.10, but no field, magnetic hardness or energy product is given as a value, since K's sign isn't settled.", "The elements' parts nearly cancel, so second variation may be far off a self-consistent result.", "The dipolar part is summed over the spin density of the run without spin–orbit coupling. It leaves out each atom's field on itself, taking an atom to be all the points that lie nearest to it. With touching spheres as the atoms, it would be +0.0032 meV per magnetic atom, in place of +0.0031.", "In its projected form, r²SCAN sees the spin density only along the direction that is being tested, so a tilt of the spins away from that direction has no exchange field. Symmetry lets the spins cant when they lie along some of these directions. The projected form leaves out the energy of that canting, which can exceed the whole anisotropy, and reverse its sign.", "The finest k-mesh has 1,944 points. The directions' energies are summed on it by tetrahedra, which have no smearing but converge more slowly with the k-mesh. The density, the spin and orbital moments and the elements' shares have a Gaussian smearing of 0.1 eV. The PAW data and the cutoff, of 561 eV, are the defaults of the DFT code."]}, "run_times": {"this_property": ["r²SCAN single point (12 atoms, 243 k-points, spin-polarised): 94 s on 4 vCPUs (Intel Xeon).", "NumPy and SciPy, dipolar sum over the spin density: 14 s on 4 vCPUs (Intel Xeon).", "r²SCAN single point with force-theorem magnetic anisotropy, continued from the converged state (12 atoms, 243 k-points, 1,944-point k-mesh for the non-self-consistent bands, spin-polarised): 16 min on 4 vCPUs (Intel Xeon).", "Together these used 72 vCPU-minutes."]}}